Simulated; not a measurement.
{"formula": "CsTlTe", "space_group": "C2/m", "property": "refractive index and optical absorption", "method": {"name": "r²SCAN+rVV10 by independent particles, moved to HSE06's gap, without excitons, local fields, phonons or spin–orbit coupling", "program": "dft", "known_error": "In our tests on 54 crystals with direct gaps over 1.2 eV, it missed the refractive index measured below the gap by 3% on average, while Abbe numbers were about a quarter too high, and absorption near the edge was often only half the measured."}, "notes": ["If p, d or f levels of Tl and Te form a band edge, spin–orbit coupling mixes them, which can shrink the spread between polarisations.", "The onsets share the error of HSE06's gap. In our tests on 56 compounds of Tl, Pb or Bi, HSE06 without spin–orbit coupling missed the measured gap by 0.5 eV on average, and was usually too wide.", "Coordinates of k are in the reciprocal axes of the conventional cell.", "The remaining notes are on the crystal's structure and ground state.", "The gap in r²SCAN+rVV10 is typically 20 to 30% too narrow, by our tests.", "With spin–orbit coupling a gap in r²SCAN+rVV10 is usually too narrow, so it needn't be nearer the real one than the gap without."], "caution": "Some of these results are doubtful; see the notes after them.", "structure": {"cell": {"a": 13.519, "b": 5.003, "c": 8.561, "beta": 106.78}, "sites": [["Cs", "4i", 0.1056, 0, 0.2939], ["Tl", "4i", 0.3786, 0, 0.0756], ["Te", "4i", 0.1924, 0, 0.7534]], "relaxed_in": "r²SCAN+rVV10", "starting_structure": "a calculated one, made by putting other elements into a structure from the Materials Project or the Crystallography Open Database and relaxing it with the learned potential PET-OMat"}, "values": {"refractive_index_at_long_wavelengths": 2.52, "electronic_permittivity": 6.34, "refractive_index_at_589_nm": 3.05, "refractive_index_at_589_nm_by_polarisation": {"at 37° from c": 2.8, "along b": 3.12, "at 20° from a": 3.23}, "birefringence_at_long_wavelengths": 0.107, "birefringence_at_589_nm": 0.437, "abbe_number": null, "onset_of_direct_absorption_at_1_per_μm_eV": 1.92, "onset_above_band_gap_eV": 0.2, "onset_of_direct_absorption_at_10_per_μm_eV": 2.51, "direct_absorption_at_589_nm_per_μm": 5.4, "efficiency_of_an_ideal_solar_cell_0.5_μm_thick_by_direct_absorption_percent": 21.0}, "ground_state": {"method": "r²SCAN+rVV10", "program": "dft", "energy_above_hull_meV_per_atom": 52, "magnetic_order": "none"}, "notes_on_the_results": {"notes": ["Every transition is moved up by 0.23 eV, which makes the least direct gap 1.92 eV, as in HSE06. The band gap in HSE06 is 1.72 eV, and without phonons nothing is absorbed between the two.", "The transition across r²SCAN+rVV10's least direct gap, at a point near k = (1.12, 0, −0.33), is allowed: its Kane energy 2|p|²/m is 1.54 eV, as a mean over polarisations.", "Some polarisation reaches 1 per μm at 1.92 eV, and at 2.24 eV all of them do, a spread of 0.32 eV. The first polarisation lies at 11° from a and the last at 31° from c, 87° apart.", "Up to 9 eV, the mean ε₂, smoothed by 0.1 eV, has a peak of 14 at 4.1 eV.", "Light of 589 nm lies above the direct gap, so the index there is the real part of a complex one, which we haven't tested and which can change fast with the wavelength. The mean index rises by 0.0874 from 656 to 486 nm, for an Abbe number of 23.4, which doesn't count, since the crystal absorbs at or near those wavelengths.", "Sunlight (AM1.5G) offers 21.9 mA/cm² above the band gap of 1.72 eV, of which a film 500 nm thick on a mirror, with no reflection at its front, absorbs 16.1 by direct transitions. With only the radiative loss of a perfect absorber with that gap, a film's efficiency would be 21.0%.", "Spin–orbit coupling, which is left out, narrows the least direct gap by 0.16 eV, and may move the onsets by as much. The absorption at 589 nm could then be much stronger.", "The remaining notes are on the crystal's structure and ground state.", "The crystal lies 52 meV per atom above another structure of this formula, one from our own calculations in space group C2/m too but 13% smaller in volume."]}, "run_times": {"this_property": ["HSE06 single point with band energies (6 atoms, 72 k-points, bands at 6 k-points): 21 s on 16 vCPUs (AMD EPYC).", "r²SCAN+rVV10 single point with independent-particle optics (6 atoms, 72 k-points, 36-point k-mesh for the optics, 84 bands, k·p interpolation between the k-points): 43 s on 4 vCPUs (AMD EPYC).", "r²SCAN+rVV10 single point with independent-particle optics (6 atoms, 72 k-points, 1 k-point for the optics, 15 empty bands): 25 s on 4 vCPUs (AMD EPYC).", "Together these used 10 vCPU-minutes."]}}